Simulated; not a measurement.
{"formula": "VWB2", "space_group": "Pmc2_1", "property": "optical response and colour of a metal", "method": {"name": "r²SCAN", "program": "dft", "known_error": "In our tests on 21 metals, its reflectance near 633 nm missed the measured one by 4 percentage points in the median, but by 19 to 28 in copper, TiN and AuAl₂, and in an earlier test by 38 in VN."}, "notes": ["The spectrum is that of independent particles, without local fields or spin–orbit coupling. The free electrons' damping isn't calculated, but taken as 0.1 eV. The transitions between bands are smeared by 0.1 eV, and their lifetimes, which would smooth peaks and dips, are left out.", "A reflectance is a flat surface's at normal incidence, and the colour is that of its mirror reflection in daylight. They and ε are means over polarisations. The film is free-standing and has that mean ε, and the sunlight is AM1.5G. The sphere is far smaller than the wavelength, and a value for a range is a mean over photon energy.", "The lowest plasmon is taken as the first energy at which ε₁ rises through zero with an ε₂ under 2, or under 5 if that zero is sharp."], "caution": "The crystal's structure or ground state is in some doubt; see the notes after the results.", "values": {"unscreened_plasma_energy_of_free_electrons_eV": 5.44, "least_unscreened_plasma_energy_over_polarisations_eV": 4.93, "polarisation_of_plasmon_and_onset": "along b", "lowest_plasmon_eV": null, "interband_onset_eV": null, "reflectance_percent": {"450 nm": 47, "550 nm": 52, "633 nm": 56, "650 nm": 56}, "permittivity_at_633_nm": {"ε1": -0.95, "ε2": 22}, "interband_ε2": {"0.5 eV": 85, "0.75 eV": 49, "1 eV": 32, "1.25 eV": 28, "1.5 eV": 19, "2 eV": 21, "3 eV": 14, "5 eV": 11}, "plasmonic_quality_−ε1/ε2_at_633_nm": 0.04, "colour_CIELAB": {"L*": 78, "a*": 1, "b*": 5, "C*": 6}, "sunlight_absorbed_by_an_opaque_piece_percent": 39, "daylight_through_a_10_nm_film_percent": 24, "width_of_hyperbolic_range_eV": 0.0, "absorption_of_a_small_sphere_in_water_um2_per_um3": {"400 to 700 nm": 15, "700 to 1350 nm": 5.3}, "mean_interband_ε2_from_800_to_2500_nm": 39}, "structure": {"cell": {"a": 3.038, "b": 4.41, "c": 5.781}, "sites": [["V", "2a", 0, 0.1297, 0], ["W", "2b", 0.5, 0.3696, 0.3493], ["B", "2a", 0, 0.3456, 0.6433], ["B", "2b", 0.5, 0.1334, 0.7122]], "relaxed_in": "r²SCAN", "starting_structure": "a calculated one from the Alexandria database"}, "ground_state": {"method": "r²SCAN", "program": "dft", "energy_above_hull_meV_per_atom": 14, "magnetic_order": "none"}, "notes_on_the_results": {"notes": ["The free electrons' plasma energy is 5.44 eV (5.2 along a, 6.1 along b and 4.9 along c). The plasmon is given for light polarised along b, where the crystal conducts best. That polarisation's ε₁ first rises through zero at 2.16 eV, but with an ε₂ of 16 that is too damped to count as a plasmon. That polarisation has no plasmon up to 24 eV.", "For light polarised along b, the ε₂ of the transitions between bands is already over 1 at 0.3 eV, the lowest energy that is looked at, so no onset is given.", "At 633 nm, by axis, ε is −3.3 + 18i along a, −1.1 + 18i along b and 1.5 + 29i along c. Depending on the polarisation, it reflects 56% along a, 53% along b and 59% along c, a contrast of 6 points.", "The absorption of a small sphere of it in water has no strong, clear peak between 0.5 and 5 eV, but rises to 39 μm² per μm³ by 5 eV. The sphere's plasmon needs ε₁ near −3.5 and a small ε₂.", "From 1.46 eV to 3.06 eV, ε₁ is negative for one polarisation and positive for another, and that is the widest of several such stretches. But to count as hyperbolic it has to be larger in size than ε₂ in both, and no such range is 0.05 eV wide. Within that stretch it comes nearest at 1.66 eV, where ε is −5.3 + 18i along a, −3.6 + 17i along b and 7.7 + 27i along c.", "The remaining notes are on the crystal's structure and ground state.", "The crystal lies 14 meV per atom above another structure of this formula, one built by analogy with a form of NbWB₂, in space group Amm2."]}, "run_times": {"this_property": ["r²SCAN single point with independent-particle optics (8 atoms, 700 k-points, 175-point k-mesh for the optics, 84 bands, k·p interpolation between the k-points): 69 s on 4 vCPUs (AMD EPYC)."]}}